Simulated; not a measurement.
{"formula": "Tl2SrGeI6", "space_group": "R3", "property": "relaxed structure and formation energy", "method": {"name": "r²SCAN+rVV10", "program": "our DFT code"}, "notes": ["A learned potential took the relaxation's first steps, and DFT finished it. No distortion of lower symmetry was looked for, except any that an order of spins or orbitals brings, so the crystal may be unstable against one.", "The values with spin–orbit coupling rest on a further run, with no atom moved. All the others leave it out. In our tests on six compounds, our DFT code and VASP differed by 0.01 eV per atom on average in the coupling's effect on the formation energy.", "The hull is built from a list of measured and predicted phases of these elements, in the same method. Most of those were relaxed by a learned potential and then loosely by DFT, which in a few left the potential's cell as it was.", "Without spin–orbit coupling, which lowers free atoms of Tl, Pb, Bi and Po, the cohesive energy is too high.", "A label such as Tl1 counts that element's sites, in the structure's order.", "Our list of phases has no other structure of this formula, so none was compared.", "Without spin–orbit coupling, the gap in r²SCAN+rVV10 of a halide of Tl or Pb is typically about 10% too narrow.", "With spin–orbit coupling a gap in r²SCAN+rVV10 is usually too narrow, so it needn't be nearer the real one than the gap without."], "structure": {"cell": {"a": 8.421, "c": 20.831}, "sites": [["Tl", "3a", 0, 0, 0], ["Tl", "3a", 0, 0, 0.4965], ["Sr", "3a", 0, 0, 0.2084], ["Ge", "3a", 0, 0, 0.7059], ["I", "9b", 0.0092, 0.4012, 0.4498], ["I", "9b", 0.0723, 0.7122, 0.2867]], "relaxed_in": "r²SCAN+rVV10", "before_relaxation": {"source": "a calculated one from the Alexandria database", "space_group": "R3", "cell": {"a": 8.496, "c": 21.676}, "sites": [["Tl", "3a", 0, 0, 0], ["Tl", "3a", 0, 0, 0.4987], ["Sr", "3a", 0, 0, 0.2039], ["Ge", "3a", 0, 0, 0.7022], ["I", "9b", 0.0073, 0.4005, 0.4449], ["I", "9b", 0.0747, 0.7161, 0.2839]]}}, "values": {"formation_energy_eV_per_atom": -0.904, "energy_above_hull_meV_per_atom": 71, "cohesive_energy_eV_per_atom": 2.85, "band_gap_eV": 2.93, "gap_is_direct": false, "least_direct_gap_eV": 2.96, "density_g_per_cm3": 5.18, "volume_Å3_per_atom": 42.64, "magnetic_order": "none", "formation_energy_with_spin_orbit_eV_per_atom": -0.859, "band_gap_with_spin_orbit_eV": 2.73, "least_direct_gap_with_spin_orbit_eV": 2.75, "dimensions_of_bonding": 3, "is_polar": true, "nearest_neighbours_Å": {"Ge–I": 2.99, "Sr–I": 3.22, "Tl–I": 3.45}, "neighbours": {"Tl1": "6 I (3 at 3.45 and 3 at 3.59 Å)", "Tl2": "6 I (3 at 3.48 and 3 at 3.53 Å)", "Sr": "6 I (3 at 3.22 and 3 at 3.27 Å) [SrI₆ octahedron, angles 87 to 97°]", "Ge": "6 I (3 at 2.99 and 3 at 3.00 Å) [GeI₆ octahedron]", "I1": "1 Ge at 2.99 Å, 1 Sr at 3.27 Å and 2 Tl at 3.48 and 3.59 Å", "I2": "1 Ge at 3.00 Å, 1 Sr at 3.22 Å and 2 Tl at 3.45 and 3.53 Å"}, "lowest_mixture_of_other_formulas": [{"formula": "Tl4GeI6", "space_group": "P4/mnc", "share_of_atoms": 0.412, "formation_energy_eV_per_atom": -0.622, "structure_is_from": "the Materials Project"}, {"formula": "TlSr2I5", "space_group": "P2_1/c", "share_of_atoms": 0.4, "formation_energy_eV_per_atom": -1.652, "structure_is_from": "the Materials Project"}, {"formula": "GeI2", "space_group": "R-3m", "share_of_atoms": 0.188, "formation_energy_eV_per_atom": -0.307, "structure_is_from": "the Materials Project"}], "energy_above_that_mixture_meV_per_atom": 71}, "notes_on_the_results": {"notes": ["Through its 6 I, Tl1 shares a face with 1 Sr, edges with 3 Ge, and corners with 6 Tl (Tl–I–Tl 114 to 119°) and 3 Sr. Through its 6 I, Tl2 shares a face with 1 Ge, edges with 3 Sr, and corners with 6 Tl (Tl–I–Tl 114 to 119°) and 3 Ge. Through its 6 I, Sr shares a face with 1 Tl, edges with 3 Tl, and corners with 3 Tl and 6 Ge. Through its 6 I, Ge shares a face with 1 Tl, edges with 3 Tl, and corners with 3 Tl and 6 Sr.", "The formation energy is relative to hcp Tl, fcc Sr (ferromagnetic in r²SCAN+rVV10, unlike the real metal; the moments lower that metal by about 8 meV per Sr atom), diamond Ge and solid I₂.", "No moments survive from a start with parallel spins.", "The band gap is indirect, from the zone-boundary point k = (0, 0, 1.5) to a point near k = (0.33, 0.12, 0.35). The least direct gap lies at the zone-boundary point k = (0, 0, 1.5). Here k is in the reciprocal axes of the conventional cell."], "on_the_method": {"known_error": "On compounds with a large volume per atom in our tests, it missed measured formation enthalpies by 0.06 eV per atom and volumes by 1.7% on average. Its competing phases and elements may have used any of our builds. Put on one zero, their energies agreed within 0.13 meV per atom in nine of ten, but about one magnetic run in fifty ended in another state."}}, "run_times": {"relaxation_and_ground_state": ["The learned potential PET-MAD, first guess at the structure, which DFT may not use (10 atoms): 11 s on 4 vCPUs (Intel Xeon).", "Our DFT code, r²SCAN+rVV10 single point, 2 runs (10 atoms): 10 s (16 k-points) and 35 s (3×3×3 k-mesh, spin-polarised) on 4 vCPUs (Intel Xeon).", "Our DFT code, r²SCAN+rVV10 relaxation, 2 runs (10 atoms): 8 s (3×3×3 k-mesh, 6 steps) and 9 s (98 k-points, 2 steps) on 16 vCPUs (Intel Xeon).", "Our DFT code, r²SCAN+rVV10 single point with band energies, 3 runs (10 atoms, 3×3×3 k-mesh): from 7 s (bands at 30 k-points) to 18 s (bands at 37 k-points) on 16 vCPUs (Intel Xeon), summing to 40 s.", "Our DFT code, r²SCAN+rVV10 single point with band energies (10 atoms, 3×3×3 k-mesh, bands at 15 k-points): 27 s on 4 vCPUs (Intel Xeon).", "Our DFT code, r²SCAN+rVV10+SOC single point with band energies, 2 runs (10 atoms, 16 k-points): 17 s (with a search for the band edges over many further k-points) and 22 s (bands at 8 k-points) on 16 vCPUs (Intel Xeon).", "Together these used 31 vCPU-minutes."]}}